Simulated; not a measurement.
{"formula": "CsCuICl6", "space_group": "P1", "property": "magnetic ground state among collinear orders", "method": {"name": "r²SCAN+rVV10", "program": "dft", "known_error": "On insulators without a U in our tests, it told rightly whether a magnet has a net moment or is an antiferromagnet in 124 of 135, missed measured ordered moments by 0.4 μB on average, and gave an order to 9 of 22 that really have none. Its competing phases and elements may have used any of our builds. Put on one zero, their energies agreed within 0.13 meV per atom in nine of ten, but about one magnetic run in fifty ended in another state."}, "notes": ["The moments are spins alone, and a site's is that within a sphere whose radius is about 0.4 of its atom's shortest bond.", "A label such as Cl2 counts that element's sites, in the structure's order.", "The values with spin–orbit coupling rest on a further run, with no atom moved and the spins started along c. All the others leave it out.", "Without a U, the gap in r²SCAN+rVV10 of a compound with moments on an open d shell can be several times too narrow."], "caution": "Some of these results are doubtful; see the notes after them.", "structure": {"cell": {"a": 6.016, "b": 5.697, "c": 8.446, "alpha": 91.54, "beta": 92.7, "gamma": 109.96}, "sites": [["Cs", "1a", 0, 0, 0], ["Cu", "1a", 0.5375, 0.2244, 0.7649], ["I", "1a", 0.4609, 0.5763, 0.4342], ["Cl", "1a", 0.1145, 0.5391, 0.2593], ["Cl", "1a", 0.2432, 0.1481, 0.565], ["Cl", "1a", 0.4257, 0.8306, 0.829], ["Cl", "1a", 0.6925, 0.9823, 0.3453], ["Cl", "1a", 0.6411, 0.3794, 1.011], ["Cl", "1a", 0.8, 0.5455, 0.6387]], "relaxed_in": "r²SCAN+rVV10", "starting_structure": "a calculated one from the Alexandria database"}, "values": {"magnetic_order": "ferromagnetic", "kind_of_order_is_decided_in_this_method": false, "net_moment_μB_per_formula_unit": 1.0, "magnetisation_T": 0.043, "site_moments_μB": {"Cu": 0.55, "Cl2": 0.06, "Cl3": 0.11, "Cl5": 0.1, "Cl6": 0.06}, "with_spin_orbit": {"sizes_of_spin_moments_μB": {"Cu": 0.55}, "net_spin_moment_μB_per_formula_unit": 1.0}, "without_it_on_the_same_k_points": {"sizes_of_spin_moments_μB": {"Cu": 0.55}, "net_spin_moment_μB_per_formula_unit": 1.0}, "list_of_orders": [{"order": "parallel spins", "energy_meV_per_magnetic_atom": 0}, {"order": "spins opposed in none of the Cu–Cu pairs at 5.70 Å, none at 6.02 Å and all at 8.45 Å", "energy_meV_per_magnetic_atom": 0.0}, {"order": "spins opposed in none of the Cu–Cu pairs at 5.70 Å, all at 6.02 Å and all at 8.45 Å", "energy_meV_per_magnetic_atom": 0.1}, {"order": "spins opposed in none of the Cu–Cu pairs at 5.70 Å, all at 6.02 Å and none at 8.45 Å", "energy_meV_per_magnetic_atom": 0.2}, {"order": "spins opposed in all of the Cu–Cu pairs at 5.70 Å, all at 6.02 Å and all at 8.45 Å", "energy_meV_per_magnetic_atom": 0.8}]}, "ground_state": {"method": "r²SCAN+rVV10", "program": "dft", "energy_above_hull_meV_per_atom": 72}, "notes_on_the_results": {"notes": ["By their coarse meshes of k-points, the list's energies can be several meV off.", "The lowest orders that were compared lie within 1 meV per magnetic atom of each other, so in this method the crystal would order only below about 10 K, if at all, unless other pairs of spins couple more strongly.", "The crystal's relaxation moved far from the starting structure.", "The magnetic order is undecided, since the lowest states are too close to rank with confidence. One of them has opposed spins and no net moment, and the values are for another.", "This is the lowest state found from 13 collinear starts. The list's distances and energies, per Cu, are from rougher runs with fewer k-points, on the structure relaxed from parallel spins. With the full k-points, and relaxed only where that promised a gain, the best other state lies within 0.1 meV per Cu of it. The gap depends on the order: in r²SCAN+rVV10 and on the same k-points, another state, with opposed spins and no net moment, has a gap that is 0.06 eV wider. The list leaves out further states, from +0.8 up."]}}